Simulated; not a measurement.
{"formula": "AuP2", "space_group": "C2/c", "property": "Bader charges", "method": {"name": "r²SCAN, with Bader's analysis of the density", "program": "our DFT code", "known_error": "In our tests on over 100 crystals, our DFT code's and VASP's mean charges of an element differed by 0.01 e in the median, and by about 0.3 e at most, in perchlorates, where our DFT code's match a calculation with all the electrons."}, "notes": ["A Bader charge is not an oxidation state: in a salt it's usually smaller, and in an alloy it also counts how the atoms share the space.", "Our own script averages the atoms' charges, and gives any maximum of the density on a bond between two like atoms of a non-metal or metalloid to those atoms.", "Electrons between the atoms, as in an electride, count as an atom's unless the density has a maximum there.", "The values leave out spin–orbit coupling."], "values": {"mean_charges_e": {"Au": -0.05, "P": 0.03}, "mean_basin_volumes_Å3": {"Au": 21.3, "P": 17.3}}, "structure": {"cell": {"a": 7.344, "b": 6.103, "c": 6.154, "beta": 125.88}, "sites": [["Au", "4c", 0.25, 0.25, 0], ["P", "8f", 0.1803, 0.1305, 0.3337]], "relaxed_in": "r²SCAN", "starting_structure": "a calculated one, made by putting other elements into a structure from the Materials Project or the Crystallography Open Database and relaxing it with the learned potential PET-OMat"}, "ground_state": {"method": "r²SCAN", "program": "our DFT code", "energy_above_hull_meV_per_atom": 56, "magnetic_order": "none"}, "run_times": {"this_property": ["Our DFT code, r²SCAN single point with Bader charges (6 atoms, 768 k-points): 31 s on 4 vCPUs (Intel Xeon)."]}}